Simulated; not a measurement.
{"formula": "AlSnS2", "space_group": "R-3m", "property": "relaxed structure and formation energy", "method": {"name": "r²SCAN", "program": "dft", "known_error": "On compounds other than oxides and halides in our tests, it missed measured formation enthalpies by 0.06 eV per atom and volumes by 1.6% on average. Its competing phases and elements may have used any of our builds. Put on one zero, their energies agreed within 0.13 meV per atom in nine of ten, but about one magnetic run in fifty ended in another state."}, "notes": ["A learned potential took the relaxation's first steps, and DFT finished it. No distortion of lower symmetry was looked for, except any that an order of spins or orbitals brings, so the crystal may be unstable against one.", "The values with spin–orbit coupling rest on a further run, with no atom moved. All the others leave it out.", "The hull is built from a list of measured and predicted phases of these elements, in the same method. Most of those were relaxed by a learned potential and then loosely by DFT, which in a few left the potential's cell as it was.", "The states at the Fermi level are averaged over about 0.1 eV.", "The formation energy is relative to fcc Al, grey Sn and orthorhombic S₈.", "Our list of phases has no other structure of this formula, so none was compared."], "structure": {"cell": {"a": 3.472, "c": 24.304}, "sites": [["Al", "3a", 0, 0, 0], ["Sn", "3b", 0, 0, 0.5], ["S", "6c", 0, 0, 0.3871]], "relaxed_in": "r²SCAN", "before_relaxation": {"source": "a calculated one from the Alexandria database", "space_group": "R-3m", "cell": {"a": 3.489, "c": 24.423}, "sites": [["Al", "3a", 0, 0, 0], ["Sn", "3b", 0, 0, 0.5], ["S", "6c", 0, 0, 0.387]]}}, "values": {"formation_energy_eV_per_atom": -0.835, "energy_above_hull_meV_per_atom": 81, "cohesive_energy_eV_per_atom": 4.03, "band_gap_eV": 0.0, "states_at_fermi_level_per_eV_per_atom": 0.16, "unenhanced_sommerfeld_coefficient_mJ_per_K2_per_mol_of_atoms": 0.38, "density_g_per_cm3": 4.12, "volume_Å3_per_atom": 21.14, "magnetic_order": "none", "formation_energy_with_spin_orbit_eV_per_atom": -0.832, "band_gap_with_spin_orbit_eV": 0.0, "states_at_fermi_level_with_spin_orbit_per_eV_per_atom": 0.16, "dimensions_of_bonding": 3, "is_polar": false, "nearest_neighbours_Å": {"Al–S": 2.39, "Sn–S": 2.74}, "neighbours": {"Al": "6 S at 2.39 Å [AlS₆ octahedron, angles 87 to 93°]", "Sn": "2 S at 2.74 Å (180° apart) and 6 Sn at 3.47 Å", "S": "3 Al at 2.39 Å and 1 Sn at 2.74 Å"}, "shortest_distances_of_other_pairs_Å": {"Al–Al": 3.47}, "lowest_mixture_of_other_formulas": [{"formula": "Al4SnS7", "space_group": "Pc", "share_of_atoms": 0.5, "formation_energy_eV_per_atom": -1.135, "structure_is_by_analogy": true}, {"formula": "Al2Sn2S5", "space_group": "Pna2_1", "share_of_atoms": 0.375, "formation_energy_eV_per_atom": -0.928, "structure_is_by_analogy": true}, {"formula": "Sn", "share_of_atoms": 0.125}], "energy_above_that_mixture_meV_per_atom": 81}, "notes_on_the_results": {"notes": ["Through its 6 S, Al shares edges with 6 Al. That count leaves out Sn.", "No moments survive from a start with parallel spins."]}, "run_times": {"relaxation_and_ground_state": ["The learned potential PET-MAD, first guess at the structure, which DFT may not use (4 atoms): 13 s on 4 vCPUs (AMD EPYC).", "r²SCAN single point, 3 runs (4 atoms): from 5 s (432 k-points, light settings) to 7 s (432 k-points, spin-polarised, light settings) on 4 vCPUs (AMD EPYC), summing to 18 s.", "r²SCAN relaxation (4 atoms, 512 k-points, 6 steps): 10 s on 4 vCPUs (AMD EPYC).", "r²SCAN relaxation (4 atoms, 2,700 k-points, 5 steps): 12 s on 16 vCPUs (AMD EPYC).", "r²SCAN single point with band energies (4 atoms, 675 k-points, bands at 267 k-points): 11 s on 4 vCPUs (AMD EPYC).", "r²SCAN single point with density of states (4 atoms, 2,000 k-points): 16 s on 4 vCPUs (AMD EPYC).", "r²SCAN+SOC single point with density of states (4 atoms, 2,000 k-points): 13 s on 16 vCPUs (AMD EPYC).", "Together these used 11 vCPU-minutes."]}}